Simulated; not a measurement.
{"formula": "MgNiBi", "space_group": "F-43m", "property": "electron–phonon coupling and superconductivity", "method": {"name": "Harmonic phonons and their coupling to the electrons by linear response in PBEsol, with spin–orbit coupling, and then the isotropic Eliashberg equations, with an assumed μ* of 0.13, the conventional value (arXiv:cond-mat/9604124), which we take at the phonons' root mean square energy", "program": "dft", "known_error": "In our tests on 11 heavy superconductors it gave 0.4 to 3.4 times the measured transition temperatures, and typically 0.8 times."}, "notes": ["The mesh of phonons stands for a supercell 13 Å wide. The electrons' smearing of 0.4 eV, with which the phonons were calculated, can hide a weak charge-density wave. For the sums over the Fermi surface, the phonons and their coupling were interpolated onto a much denser mesh.", "A transition temperature of zero means that none was found down to 0.1 K.", "It's in PBEsol since we don't run r²SCAN's linear response with spin–orbit coupling."], "caution": "Some of these results are doubtful; see the notes after them.", "structure": {"cell": {"a": 6.2}, "sites": [["Mg", "4a", 0, 0, 0], ["Ni", "4c", 0.25, 0.25, 0.25], ["Bi", "4b", 0.5, 0.5, 0.5]], "relaxed_in": "r²SCAN", "starting_structure": "a calculated one from the Materials Project"}, "values": {"electron_phonon_coupling_lambda": 0.27, "lambda_by_the_element_that_moves": {"Mg": 0.05, "Ni": 0.1, "Bi": 0.12}, "three_lowest_branches_share_of_lambda_percent": 44, "most_strongly_coupled_share_of_the_zone_that_gives_half_of_lambda_percent": 38, "superconducting_temperature_K": 0.0, "superconducting_temperature_at_other_mu_star_K": {"0.10": 0, "0.16": 0}, "superconducting_temperature_anisotropic_K": 0.0, "sommerfeld_coefficient_with_phonon_enhancement_mJ_per_K2_per_mol_of_formula_units": 4.2, "states_of_both_spins_at_fermi_level_per_eV_per_atom": 0.47, "plasma_energy_eV": 5.0, "root_mean_square_fermi_speed_1e6_m_per_s": 0.63, "coupling_weighted_logarithmic_mean_phonon_energy_meV": 14, "coupling_weighted_root_mean_square_phonon_energy_meV": 17, "lambda_times_mean_square_phonon_energy_meV2": 76, "phonon_energy_below_which_half_of_lambda_lies_meV": 17, "highest_phonon_energy_meV": 29}, "ground_state": {"method": "r²SCAN", "program": "dft", "energy_above_hull_meV_per_atom": 0, "magnetic_order": "none"}, "notes_on_the_results": {"notes": ["The values aren't for the structure given, but for the one to which it relaxes again in PBEsol without spin–orbit coupling, where its volume is 1.0% smaller.", "With an eighth of the points on the mesh for the Fermi surface, λ comes out 2% lower. The full mesh's density of states is within 3% of the converged one. The phonons' own mesh wasn't refined. The phonons were calculated directly at none of the wavevectors that would double the primitive cell, so an instability there could be missed."]}, "run_times": {"this_property": ["PBEsol single point (3 atoms, 6×6×6 k-mesh): 3 s on 4 vCPUs (Intel Xeon).", "PBEsol relaxation, 2 runs (3 atoms): 9 s (9×9×9 k-mesh, 5 steps) and 9 s (15×15×15 k-mesh, 4 steps) on 4 vCPUs (Intel Xeon).", "PBEsol+SOC DFPT electron–phonon coupling with its ground state, Boltzmann resistivity and Eliashberg equations (3 atoms, 9×9×9 k-mesh, 3×3×3 q-mesh, 22×22×22 fine k- and q-mesh): 11 min on 60 vCPUs (Intel Xeon).", "Together these used 11 vCPU-hours."]}}